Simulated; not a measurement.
{"material": "amorphous SiO₂/largely crystalline HfO₂ with an oxide layer of 75% Ce and 25% Nb", "family": "dipole layers between amorphous silica and largely crystalline hafnia", "design": {"dopant": "Nb", "codopant": "Ce", "share": 75}, "added_cations_1e14_per_cm2": {"Ce": 5.44, "Nb": 1.81}, "method": "Learned potentials made this structure. NEP89 quenched the two films, and PET-MAD relaxed them, and then, with every mass set to 25 u, melted the middle of the stack at 5000 K, held it at 3200 K for 4.5 ps, cooled it to 1400 K in 9 ps and then to 100 K, and relaxed it. r²SCAN at 500 eV (PAW, Γ point, dipole correction) then relaxed it for up to 12 steps, towards 0.12 eV/Å. Atoms tagged 0 stayed where the potentials put them, and those tagged 2 moved as one body. The undoped stacks' and crystalline oxides' values were calculated beforehand in the DFT code, with the same PAW files. A threshold shift is the vacuum step of a blank, which is the same stack with a layer of HfO₂, less this stack's.", "check_against_measurements": "This method missed its check: for six elements, differences between mean shifts were 0.32 V off, where 0.25 was allowed and predicting no change gives 0.44. That supports a large change's direction, and not its size. The other quantities are unchecked. No measured shift was compared for Ce. No measured shift was compared for Nb.", "limits": "There is no silicon channel, gate metal or fixed charge, and the layer was put at the interface by hand. The potentials have no explicit long-range electrostatics. PET-MAD's energies favour large dipoles more than r²SCAN's do, so it probably exaggerates differences between layers. The slab's free faces can set its gap. The melt's height is fixed by an assumed volume for each oxide, which the added thickness mostly repeats.", "note": "This is one small glass. Its step scatters from glass to glass by 0.6 to 1.2 V, depending on the layer, so only the mean of many is a prediction. A state's shares are as the DFT code divides it among the atoms, and another division would give other shares.", "zero_of_the_shifts": "The blank only adds HfO₂ to HfO₂, which should shift nothing, yet its vacuum step lies 0.26 ± 0.05 V from that of the stack with no layer, for an unknown cause. So the zero of these shifts is unsure by about that much, and those from the blank were mostly more negative than the measured ones.", "threshold_shift_of_all_cells_V": {"mean": -0.548, "standard_error": 0.058, "cells": 121, "mean_from_the_stack_with_no_layer": -0.285}, "r2SCAN": {"vacuum_step_hafnia_less_silica_eV": -1.067, "slab_gap_eV": 1.321, "highest_filled_state_shares": {"O": 0.95, "Si": 0.0, "Hf": 0.05, "Ce": 0.0, "Nb": 0.0}, "lowest_empty_state_shares": {"O": 0.04, "Si": 0.0, "Hf": 0.0, "Ce": 0.96, "Nb": 0.0}, "threshold_shift_V": -0.228, "largest_force_left_eV_per_angstrom": 0.108, "dopants": {"Ce": {"effective_coordination_number": 4.78, "oxygen_bond_angstrom": 2.219, "share_of_its_oxygens_on_Si": 0.27, "share_of_its_oxygens_on_Hf": 0.8}, "Nb": {"effective_coordination_number": 4.61, "oxygen_bond_angstrom": 1.9, "share_of_its_oxygens_on_Si": 0.2, "share_of_its_oxygens_on_Hf": 0.7}}, "Si_O_Si_bridges": 43, "oxygens_on_one_Si": 10, "O_O_bonds": 0}, "structure_from_the_learned_potentials": {"cell_angstrom": [10.5, 10.5, 30.0], "elements": "O O Si O O O O Si O O O Si O O O Si O Si Si O O O O O O O Si O Si Si O O O Si O O Si O Si O Si O O O O Si O O Si O Si O O O O Si O O Si O O Si Si O O Si Si O Si Si O O O O Hf O O O O O O O O O Hf Hf O Hf Hf O O Hf O Hf O O O Hf O Hf Hf O O O O O O Hf Hf O O O Hf Hf O O Hf O Hf O O Hf O O O Hf O O O O Hf Hf O Hf O O O Hf O O O O Hf Hf Ce O O O Ce O O O O O Ce O O Nb O O O O O Ce Ce O O Ce Nb", "tags": "1000100110000110010010110010011010101111100110011111001110000100111100112212111222122212111221121121212122212211121212112222122111122211211121211111111111111111111111111", "positions_angstrom": [[6.41, 9.091, 9.946], [10.329, 9.98, 5.562], [3.38, 1.358, 6.265], [6.757, 5.049, 8.459], [0.72, 9.292, 10.028], [6.169, 8.656, 5.762], [4.841, 9.188, 7.944], [3.695, 8.901, 12.058], [0.674, 2.157, 10.266], [3.032, 5.545, 5.337], [8.821, 7.913, 5.638], [7.364, 7.682, 6.305], [7.902, 3.769, 6.49], [8.446, 7.688, 10.407], [2.807, 7.742, 15.307], [0.332, 0.782, 6.38], [10.494, 8.426, 7.67], [4.184, 2.04, 9.276], [10.331, 9.633, 8.759], [9.469, 2.91, 8.486], [9.411, 3.938, 10.893], [4.723, 3.605, 9.086], [6.061, 5.449, 10.952], [5.305, 0.882, 9.504], [10.488, 4.592, 6.782], [1.016, 7.548, 5.371], [10.376, 3.417, 9.72], [3.54, 8.05, 5.999], [9.413, 3.357, 6.925], [6.79, 5.642, 12.418], [3.952, 10.209, 12.996], [0.295, 0.471, 7.984], [3.181, 1.86, 10.534], [10.304, 8.426, 6.04], [4.55, 7.688, 12.661], [1.853, 0.997, 5.945], [0.87, 9.316, 11.643], [7.61, 4.177, 12.62], [1.572, 8.764, 15.631], [1.043, 8.341, 19.684], [1.783, 1.766, 11.362], [9.912, 2.078, 6.058], [6.963, 6.157, 6.002], [6.96, 3.112, 10.317], [0.858, 4.626, 9.262], [3.625, 4.202, 6.103], [1.872, 6.428, 7.502], [2.125, 8.445, 12.129], [7.756, 8.598, 9.271], [3.924, 9.293, 10.484], [6.07, 4.332, 9.728], [8.928, 0.37, 14.177], [3.558, 1.579, 7.872], [3.666, 2.724, 5.413], [3.923, 1.408, 16.753], [5.058, 9.774, 9.446], [2.809, 4.457, 20.957], [4.324, 0.111, 5.798], [2.386, 6.914, 6.019], [5.187, 4.408, 6.47], [7.48, 7.823, 7.905], [8.486, 8.218, 11.949], [4.714, 9.126, 6.343], [2.556, 3.998, 7.326], [10.024, 8.634, 12.242], [7.859, 0.538, 12.996], [8.121, 3.143, 11.437], [0.021, 0.63, 16.504], [6.7, 4.818, 6.848], [1.29, 4.928, 7.738], [4.412, 2.665, 14.244], [8.756, 9.853, 9.06], [6.324, 5.651, 24.599], [1.074, 8.405, 22.838], [4.705, 2.573, 18.179], [1.066, 5.677, 22.647], [5.424, 8.644, 15.331], [6.547, 0.422, 16.262], [8.072, 2.917, 20.209], [4.578, 8.407, 22.827], [4.576, 0.432, 22.642], [6.324, 0.401, 24.594], [7.714, 9.496, 18.822], [2.821, 5.652, 24.593], [9.826, 9.525, 23.136], [8.072, 1.688, 24.231], [4.898, 4.612, 18.741], [8.073, 6.937, 24.228], [1.074, 10.284, 20.332], [1.421, 5.423, 18.791], [8.464, 1.727, 17.764], [4.574, 1.69, 24.225], [4.572, 3.155, 22.836], [4.662, 10.012, 20.021], [5.865, 3.449, 16.731], [9.824, 8.089, 24.663], [10.111, 4.452, 20.878], [8.078, 5.015, 20.396], [6.322, 8.092, 24.65], [4.599, 5.484, 20.528], [4.574, 6.942, 24.22], [0.379, 3.027, 17.85], [6.322, 2.842, 24.66], [6.253, 4.396, 21.096], [1.07, 3.152, 22.835], [9.821, 5.648, 24.599], [8.08, 8.402, 22.838], [4.44, 6.912, 14.521], [9.819, 4.272, 23.129], [9.82, 2.84, 24.656], [5.823, 5.519, 13.699], [10.221, 5.38, 16.336], [9.202, 3.723, 17.001], [2.82, 4.273, 23.129], [9.217, 6.794, 20.209], [2.827, 8.091, 24.65], [1.853, 1.376, 17.088], [9.827, 0.399, 24.608], [1.151, 3.438, 19.66], [3.496, 6.996, 19.795], [2.821, 2.841, 24.656], [2.827, 9.524, 23.125], [8.079, 0.426, 22.651], [4.575, 5.677, 22.643], [7.638, 9.56, 12.321], [1.072, 1.688, 24.228], [2.828, 0.4, 24.592], [4.854, 9.044, 18.322], [4.687, 6.23, 16.519], [6.288, 9.427, 21.026], [6.505, 9.041, 17.09], [6.324, 4.273, 23.13], [8.07, 3.148, 22.836], [1.071, 6.939, 24.227], [9.588, 9.621, 20.938], [6.6, 6.66, 20.021], [8.071, 5.676, 22.647], [7.877, 8.26, 20.332], [1.255, 0.367, 11.996], [2.919, 9.787, 21.024], [1.069, 0.43, 22.647], [0.219, 1.648, 20.172], [6.33, 9.524, 23.125], [6.363, 5.43, 17.381], [8.323, 1.075, 19.928], [0.243, 8.39, 14.793], [1.85, 2.904, 15.559], [8.488, 9.228, 16.285], [9.423, 7.197, 16.035], [1.885, 2.872, 12.538], [8.44, 1.652, 11.924], [2.278, 10.236, 15.679], [5.42, 1.254, 19.477], [7.83, 6.894, 12.694], [0.942, 6.581, 20.559], [8.584, 2.619, 15.399], [7.627, 5.006, 15.796], [8.763, 0.626, 16.092], [1.993, 0.164, 18.644], [1.12, 8.074, 17.084], [3.11, 5.285, 14.185], [2.784, 2.704, 18.687], [6.511, 1.209, 13.598], [4.672, 0.247, 14.891], [2.845, 6.918, 17.762], [7.322, 7.195, 17.194], [8.084, 4.728, 18.387], [6.634, 3.364, 14.718], [2.769, 3.498, 14.124]]}, "structure_after_r2SCAN": {"cell_angstrom": [10.5, 10.5, 30.0], "elements": "O O Si O O O O Si O O O Si O O O Si O Si Si O O O O O O O Si O Si Si O O O Si O O Si O Si O Si O O O O Si O O Si O Si O O O O Si O O Si O O Si Si O O Si Si O Si Si O O O O Hf O O O O O O O O O Hf Hf O Hf Hf O O Hf O Hf O O O Hf O Hf Hf O O O O O O Hf Hf O O O Hf Hf O O Hf O Hf O O Hf O O O Hf O O O O Hf Hf O Hf O O O Hf O O O O Hf Hf Ce O O O Ce O O O O O Ce O O Nb O O O O O Ce Ce O O Ce Nb", "tags": "1000100110000110010010110010011010101111100110011111001110000100111100112212111222122212111221121121212122212211121212112222122111122211211121211111111111111111111111111", "positions_angstrom": [[6.423, 9.082, 9.949], [10.329, 9.98, 5.562], [3.38, 1.358, 6.265], [6.757, 5.049, 8.459], [0.735, 9.269, 10.013], [6.169, 8.656, 5.762], [4.841, 9.188, 7.944], [3.687, 8.781, 12.104], [0.672, 2.131, 10.278], [3.032, 5.545, 5.337], [8.821, 7.913, 5.638], [7.364, 7.682, 6.305], [7.902, 3.769, 6.49], [8.441, 7.637, 10.397], [2.83, 7.598, 15.399], [0.332, 0.782, 6.38], [10.494, 8.426, 7.67], [4.177, 2.029, 9.282], [10.331, 9.633, 8.759], [9.469, 2.91, 8.486], [9.41, 3.864, 10.92], [4.723, 3.605, 9.086], [6.056, 5.387, 10.981], [5.267, 0.844, 9.532], [10.488, 4.592, 6.782], [1.016, 7.548, 5.371], [10.381, 3.394, 9.724], [3.54, 8.05, 5.999], [9.413, 3.357, 6.925], [6.792, 5.554, 12.446], [3.953, 10.097, 13.029], [0.295, 0.471, 7.984], [3.174, 1.862, 10.54], [10.304, 8.426, 6.04], [4.468, 7.553, 12.794], [1.853, 0.997, 5.945], [0.873, 9.269, 11.626], [7.593, 4.077, 12.634], [1.533, 8.553, 15.633], [1.399, 7.929, 19.647], [1.781, 1.731, 11.37], [9.912, 2.078, 6.058], [6.963, 6.157, 6.002], [6.971, 3.073, 10.293], [0.855, 4.609, 9.263], [3.625, 4.202, 6.103], [1.872, 6.428, 7.502], [2.105, 8.372, 12.12], [7.766, 8.579, 9.278], [3.969, 9.172, 10.532], [6.08, 4.308, 9.722], [8.959, 0.21, 14.188], [3.558, 1.579, 7.872], [3.666, 2.724, 5.413], [3.934, 1.113, 16.748], [5.051, 9.729, 9.468], [2.938, 4.055, 21.035], [4.324, 0.111, 5.798], [2.386, 6.914, 6.019], [5.187, 4.408, 6.47], [7.48, 7.823, 7.905], [8.493, 8.136, 11.947], [4.714, 9.126, 6.343], [2.556, 3.998, 7.326], [10.018, 8.601, 12.221], [7.866, 0.422, 13.033], [8.113, 3.064, 11.437], [-0.032, 0.388, 16.582], [6.7, 4.818, 6.848], [1.29, 4.928, 7.738], [4.396, 2.467, 14.303], [8.763, 9.84, 9.088], [6.479, 5.233, 24.692], [1.229, 7.987, 22.931], [4.769, 2.234, 18.198], [1.221, 5.259, 22.74], [5.459, 8.434, 15.426], [6.576, 0.174, 16.391], [8.236, 2.588, 20.295], [4.733, 7.988, 22.92], [4.732, 0.013, 22.735], [6.48, -0.018, 24.687], [7.8, 9.204, 18.893], [2.977, 5.234, 24.686], [9.982, 9.106, 23.229], [8.227, 1.27, 24.324], [5.04, 4.205, 18.859], [8.228, 6.518, 24.322], [1.235, 9.892, 20.355], [1.6, 5.22, 18.942], [8.466, 1.481, 17.823], [4.729, 1.271, 24.318], [4.728, 2.737, 22.929], [4.83, 9.704, 20.188], [5.831, 3.213, 16.73], [9.979, 7.671, 24.756], [10.262, 4.106, 20.946], [8.188, 4.666, 20.474], [6.477, 7.674, 24.743], [4.722, 5.079, 20.631], [4.729, 6.523, 24.313], [0.396, 2.78, 17.976], [6.477, 2.424, 24.753], [6.397, 4.026, 21.194], [1.225, 2.734, 22.928], [9.976, 5.229, 24.692], [8.235, 7.983, 22.931], [4.44, 6.731, 14.652], [9.974, 3.853, 23.222], [9.976, 2.422, 24.749], [5.85, 5.412, 13.745], [10.222, 5.102, 16.407], [9.235, 3.463, 17.068], [2.976, 3.855, 23.222], [9.338, 6.442, 20.263], [2.982, 7.673, 24.743], [1.844, 1.099, 17.106], [9.982, -0.019, 24.701], [1.282, 3.116, 19.74], [3.734, 6.684, 19.964], [2.976, 2.423, 24.749], [2.982, 9.106, 23.218], [8.234, 0.008, 22.744], [4.73, 5.258, 22.736], [7.618, 9.459, 12.338], [1.227, 1.27, 24.321], [2.983, -0.018, 24.685], [4.886, 8.755, 18.441], [4.722, 6.109, 16.717], [6.449, 9.048, 21.126], [6.539, 8.76, 17.166], [6.479, 3.855, 23.223], [8.225, 2.73, 22.929], [1.226, 6.52, 24.32], [9.789, 9.185, 20.96], [6.734, 6.296, 20.096], [8.226, 5.258, 22.74], [7.996, 7.919, 20.368], [1.272, 0.316, 11.985], [3.057, 9.468, 21.092], [1.224, 0.012, 22.74], [0.4, 1.29, 20.256], [6.486, 9.106, 23.218], [6.369, 5.171, 17.493], [8.564, 0.766, 19.937], [0.241, 8.107, 14.774], [1.845, 2.64, 15.62], [8.47, 8.98, 16.265], [9.476, 6.969, 16.15], [1.89, 2.799, 12.585], [8.383, 1.574, 11.966], [2.205, 10.039, 15.662], [5.465, 0.934, 19.525], [7.844, 6.797, 12.678], [0.987, 6.204, 20.695], [8.55, 2.403, 15.468], [7.593, 4.804, 15.87], [8.72, 0.405, 16.108], [2.009, -0.194, 18.618], [1.045, 7.919, 17.096], [3.148, 5.085, 14.379], [2.85, 2.365, 18.7], [6.527, 1.049, 13.706], [4.712, 0.047, 14.94], [2.906, 7.031, 18.035], [7.391, 6.933, 17.341], [8.11, 4.412, 18.457], [6.62, 3.233, 14.736], [2.761, 3.313, 14.211]]}, "run_times": ["melt and quench of 2 cells with the learned potential PET-MAD, 64 runs (169 atoms): 2,095 to 5,695 s each on 4 vCPUs (AMD EPYC, Intel Xeon).", "r²SCAN relaxation, 127 runs (169 atoms): 546 to 6,864 s each on 16 vCPUs (AMD EPYC, Intel Xeon).", "HSE06 single point, 4 runs (169 atoms): 672 to 1,962 s each on 16 vCPUs (AMD EPYC, Intel Xeon).", "r²SCAN relaxation, with no result as it passed its time limit: 21,604 s on 16 vCPUs (Intel Xeon)."]}